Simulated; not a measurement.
{"formula": "Zr2CoAl3", "space_group": "P6_3/mmc", "property": "relaxed structure and formation energy", "method": {"name": "r²SCAN", "program": "dft", "known_error": "On magnetic metals in our tests, it missed measured formation enthalpies by 0.08 eV per atom and volumes by 2% on average. Its competing phases and elements may have used any of our builds. Put on one zero, their energies agreed within 0.13 meV per atom in nine of ten, but about one magnetic run in fifty ended in another state."}, "notes": ["A learned potential took the relaxation's first steps, and DFT finished it. No distortion of lower symmetry was looked for, except any that an order of spins or orbitals brings, so the crystal may be unstable against one.", "The hull is built from a list of measured and predicted phases of these elements, in the same method. Most of those were relaxed by a learned potential and then loosely by DFT, which in a few left the potential's cell as it was.", "In our tests the cohesive energies of 22 transition metals missed by 0.4 eV per atom on average, and a compound carries its elements' errors in proportion.", "The states at the Fermi level are averaged over about 0.1 eV.", "The formation energy is relative to ω-Zr (lower in r²SCAN than its usual form), ferromagnetic fcc Co (lower in r²SCAN than its usual form) and fcc Al.", "r²SCAN puts the magnetic metals Cr, Fe and Co too low in energy beside many of their compounds, so one that has been made can seem unstable, most of all where that element is among its competing phases. In our tests, the formation energies of CoSb, Co₂P, Zr₂Co, HfCo₂, FeGe, FeSi and Cr₃Si lay about 0.1 to 0.2 eV per atom above measured ones, but those of Pt's alloys with Cr or Fe (CrPt₃, FePt, FePt₃ and Fe₃Pt) lay about as far below.", "r²SCAN can give a metal moments that are too large, or that the real one lacks, and can choose the wrong order."], "caution": "Some of these results are doubtful; see the notes after them.", "structure": {"cell": {"a": 5.264, "c": 8.305}, "sites": [["Zr", "4f", "1/3", "2/3", 0.0623], ["Co", "2a", 0, 0, 0], ["Al", "6h", 0.834, 0.668, 0.25]], "relaxed_in": "r²SCAN", "before_relaxation": {"source": "a calculated one from the Alexandria database", "space_group": "P6_3/mmc", "cell": {"a": 5.284, "c": 8.261}, "sites": [["Zr", "4f", "1/3", "2/3", 0.0612], ["Co", "2a", 0, 0, 0], ["Al", "6h", 0.8345, 0.669, 0.25]]}}, "values": {"formation_energy_eV_per_atom": -0.562, "energy_above_hull_meV_per_atom": 3, "cohesive_energy_eV_per_atom": 5.04, "band_gap_eV": 0.0, "states_at_fermi_level_per_eV_per_atom": 0.41, "unenhanced_sommerfeld_coefficient_mJ_per_K2_per_mol_of_atoms": 0.98, "density_g_per_cm3": 5.37, "volume_Å3_per_atom": 16.61, "magnetic_order": "ferromagnetic", "kind_of_order_is_decided_in_this_method": true, "net_moment_μB_per_formula_unit": 2.55, "dimensions_of_bonding": 3, "is_polar": false, "nearest_neighbours_Å": {"Co–Al": 2.57, "Zr–Al": 3.01}, "neighbours": {"Zr": "9 Al (3 at 3.01 and 6 at 3.06 Å), 3 Co at 3.08 Å and 4 Zr (1 at 3.12 and 3 at 3.21 Å)", "Co": "6 Al at 2.57 Å and 6 Zr at 3.08 Å [icosahedron]", "Al": "2 Co at 2.57 Å, 4 Al (2 at 2.62 and 2 at 2.64 Å) and 6 Zr (2 at 3.01 and 4 at 3.06 Å) [icosahedron]"}, "lowest_mixture_of_other_formulas": [{"formula": "ZrAl2", "space_group": "P6_3/mmc", "share_of_atoms": 0.45, "formation_energy_eV_per_atom": -0.607, "structure_is_from": "the Materials Project"}, {"formula": "Co2ZrAl", "space_group": "Fm-3m", "share_of_atoms": 0.333, "formation_energy_eV_per_atom": -0.513, "structure_is_from": "the Materials Project"}, {"formula": "Zr6Al7", "space_group": "R-3m", "share_of_atoms": 0.217, "formation_energy_eV_per_atom": -0.558, "structure_is_by_analogy": true}], "energy_above_that_mixture_meV_per_atom": 3}, "notes_on_the_results": {"notes": ["Learned potentials relaxed some other structures of this formula and put them higher, and DFT didn't calculate them, so one may still be lower. The nearest is in space group R-3m, and is estimated to lie about 15 meV per atom higher.", "The relaxed crystal is itself among the listed phases, one from Alexandria."]}, "run_times": {"relaxation_and_ground_state": ["The learned potential PET-OMat, first guess at the structure, which DFT may not use (12 atoms): 15 s on 4 vCPUs (Intel Xeon).", "r²SCAN single point, 3 runs (12 atoms): from 10 s (320 k-points, light settings) to 19 s (320 k-points, spin-polarised, light settings) on 4 vCPUs (AMD EPYC), summing to 46 s.", "r²SCAN single point, 10 runs (spin-polarised): from 8 s (12 atoms, 320 k-points, light settings) to 25 s (24 atoms, 224 k-points) on 16 vCPUs (AMD EPYC), summing to 2.3 min.", "r²SCAN relaxation, 3 runs (spin-polarised, 5 steps): from 19 s (12 atoms, 245 k-points) to 27 s (12 atoms, 600 k-points) on 16 vCPUs (AMD EPYC), summing to 72 s.", "r²SCAN single point, 2 runs (12 atoms, 320 k-points, spin-polarised, light settings): 2.6 to 3.4 min each on 4 vCPUs (AMD EPYC).", "r²SCAN single point with band energies (12 atoms, 600 k-points, bands at 125 k-points, spin-polarised): 20 s on 16 vCPUs (AMD EPYC).", "Together these used 89 vCPU-minutes."]}}